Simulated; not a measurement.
{"formula": "SrCoZn", "space_group": "Imma", "property": "magnetic ground state among collinear orders", "method": {"name": "r²SCAN", "program": "dft", "known_error": "On metals of V to Ni other than oxides and halides in our tests, it told rightly whether a magnet has a net moment or is an antiferromagnet in 82 of 96, made strong magnets' net moments 14% too large on average, and gave moments to 13 of 22 that have no magnetic order. Its competing phases and elements may have used any of our builds. Put on one zero, their energies agreed within 0.13 meV per atom in nine of ten, but about one magnetic run in fifty ended in another state."}, "notes": ["The moments are spins alone, and a site's is that within a sphere whose radius is about 0.4 of its atom's shortest bond.", "The polarisation is averaged over about 0.1 eV.", "Moments that are too large can reverse the polarisation's sign, as they do in iron.", "r²SCAN puts the magnetic metals Cr, Fe and Co too low in energy beside many of their compounds, so one that has been made can seem unstable, most of all where that element is among its competing phases.", "In our tests r²SCAN made most magnetic metals' net moments too large, a few by over half. A weak moment can be several times too large, and even a large one may not be real."], "caution": "Some of these results are doubtful; see the notes after them.", "values": {"magnetic_order": "ferromagnetic", "kind_of_order_is_decided_in_this_method": true, "net_moment_μB_per_formula_unit": 1.18, "magnetisation_T": 0.23, "site_moments_μB": {"Sr": -0.1, "Co": 1.7, "Zn": -0.06}, "spin_polarisation_at_fermi_level_percent": 12, "list_of_orders": [{"order": "parallel spins", "energy_meV_per_magnetic_atom": 0}, {"order": "spins opposed in none of the Co–Co pairs at 2.64 Å and 1/4 at 4.92 Å", "energy_meV_per_magnetic_atom": 23}, {"order": "spins opposed in none of the Co–Co pairs at 2.64 Å and half at 4.92 Å", "energy_meV_per_magnetic_atom": 50}, {"order": "spins opposed in half of the Co–Co pairs at 2.64 Å and half at 4.92 Å", "energy_meV_per_magnetic_atom": 104}, {"order": "spins opposed in all of the Co–Co pairs at 2.64 Å and none at 4.92 Å", "energy_meV_per_magnetic_atom": 178}]}, "structure": {"cell": {"a": 5.283, "b": 5.59, "c": 8.099}, "sites": [["Sr", "4e", 0, 0.25, 0.6232], ["Co", "4c", 0.25, 0.25, 0.25], ["Zn", "4a", 0, 0, 0]], "relaxed_in": "r²SCAN", "starting_structure": "a guess, made by putting other elements into a known structure and scaling its cell"}, "ground_state": {"method": "r²SCAN", "program": "dft", "energy_above_hull_meV_per_atom": 298}, "notes_on_the_results": {"notes": ["By their coarse meshes of k-points, the list's energies can be several meV off.", "This is the lowest state found from 11 collinear starts. The list's distances and energies, per Co, are from rougher runs with fewer k-points, on the structure relaxed from parallel spins. With the two compared states relaxed and with the full k-points, the best other state of short period (spins opposed in none of the pairs at 2.64 Å and half at 4.92 Å) lies 47 meV per Co higher. An order that turns over less often, as with two layers up and two down, or unevenly, as with one spin in four, lies closer to parallel spins, at +21 meV per Co with the full k-points, but isn't counted as the best other state. The list leaves out further states, from +106 up."]}}